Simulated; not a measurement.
{"formula": "Ba2CuCr2F14", "space_group": "C2/c", "property": "Bader charges", "method": {"name": "r²SCAN+U (U = 3 eV on Cu and 1 eV on Cr), with Bader's analysis of the density", "program": "our DFT code", "known_error": "In our tests on over 100 crystals, our DFT code's and VASP's mean charges of an element differed by 0.01 e in the median, and by about 0.3 e at most, in perchlorates, where our DFT code's match a calculation with all the electrons."}, "notes": ["Sites are numbered by element in the order of the structure's list, and are given only where an element's atoms differ by 0.05 e or more.", "A Bader charge is not an oxidation state: in a salt it's usually smaller, and in an alloy it also counts how the atoms share the space.", "Our own script averages the atoms' charges, and gives any maximum of the density on a bond between two like atoms of a non-metal or metalloid to those atoms.", "The remaining notes are on the crystal's structure and ground state.", "In our tests on five chlorides and bromides, the gap in r²SCAN with a U was up to 1.5 eV too narrow. We have tested no fluoride, whose gap may be several eV too narrow.", "r²SCAN+U can choose the wrong magnetic order, or give one to a crystal that really has none."], "caution": "The crystal's structure or ground state is in some doubt; see the notes after the results.", "structure": {"cell": {"a": 14.005, "b": 5.163, "c": 15.011, "beta": 91.64}, "sites": [["Ba", "8f", 0.1776, 0.4498, 0.1226], ["Cu", "4a", 0, 0, 0], ["Cr", "8f", 0.1253, 0.4877, 0.3766], ["F", "8f", 0.008, 0.4362, 0.8407], ["F", "8f", 0.0657, 0.0555, 0.1057], ["F", "8f", 0.0785, 0.3191, 0.4794], ["F", "8f", 0.1389, 0.2001, 0.3143], ["F", "8f", 0.1341, 0.2175, 0.9457], ["F", "8f", 0.1814, 0.3316, 0.7841], ["F", "8f", 0.2462, 0.4315, 0.4253]], "relaxed_in": "r²SCAN+U (U = 3 eV on Cu and 1 eV on Cr)", "starting_structure": "a calculated one from the Materials Project"}, "values": {"mean_charges_e": {"Ba": 1.78, "Cu": 1.44, "Cr": 2.32, "F": -0.69}, "charges_of_unlike_sites_e": {"F1": -0.61, "F2": -0.75, "F3": -0.72, "F4": -0.62, "F5": -0.7, "F6": -0.72, "F7": -0.71}, "mean_basin_volumes_Å3": {"Ba": 23.8, "Cu": 9.3, "Cr": 6.4, "F": 14.1}}, "ground_state": {"method": "r²SCAN+U", "program": "our DFT code", "energy_above_hull_meV_per_atom": 46, "magnetic_order": "antiferromagnetic", "kind_of_order_is_decided_in_this_method": false}, "notes_on_the_results": {"notes": ["The remaining notes are on the crystal's structure and ground state.", "The magnetic order is undecided, since the lowest states are too close to rank with confidence."]}, "run_times": {"this_property": ["Our DFT code, r²SCAN+U single point with Bader charges (38 atoms, 80 k-points, spin-polarised): 2.3 min on 16 vCPUs (AMD EPYC)."]}}